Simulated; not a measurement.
{"series": "H that leaves one passivated site, to end in a nearby bond (at H183, a dangling bond on Si, backed by three C) in a stack of nitrided SiO₂ on the polar faces of 4H-SiC, by the charge", "what_changes": "the charge", "about": "These values are gathered from the members' own records, and the series may have further members that aren't given here. A pair of members is compared in the methods that have both. The methods disagree on it if two put it in opposite orders, each by more than any stated margin, and it's otherwise too close to tell if one is within that margin. Signs are counted likewise. A percentage is null where the mean size is within the margin. Agreement between methods doesn't show that they're right.", "quantities": [{"quantity": "the reverse barrier, in eV", "methods_and_checks": ["Plane-wave PAW DFT, with waves that fade out about a cutoff of 510 eV and end at 561, the one k-point (¼, ¼, ¼) and 0.01 eV of Gaussian smearing. A learned potential proposed each route, and r²SCAN and HSE06 each relaxed its ends and its elastic band, unless a member's note says otherwise. The other hybrids are single points on HSE06's path, and the other functionals on r²SCAN's. Each member has its own lowest route, so the partner atoms can differ, as well as what the series changes. A route has a start and an end. Each is this route's own local minimum, with the reactants or the products side by side, and their lowest form can lie well under it. Against 10 measured activation energies of H₂'s reaction with dangling bonds and of the H's loss, with zero-point terms, HSE06 was 0.35 eV off on average (16% of their size). That missed our marks, but beat predicting no change between like cases. The others' mean misses were: HISS 0.36 eV (17%), r²SCAN 0.39 eV (18%). At the Si and Ge of a channel, its barriers counted from H₂ in the gas were on average 0.33 eV too low (21%), and its energies to free an H atom 0.48 eV too high (18%). Some of the measured barriers count from H₂ dissolved in the oxide, which could move that first error by 0.1 eV (6%) either way. Those are all in Si, SiGe, SiC or SiO₂, and no other material's, passivant's or step's energy was checked."], "members": [{"member": "−1", "note": "It breaks C161–Si173 and Si177–H284. It forms C161–H284 and Si173–H284. In r²SCAN the path passes a well of at least 3.22 eV, which may come from a detour of the band, and only one of its tops was climbed.", "HSE06": 0.04, "HISS": 0.04, "r²SCAN": 0.03}, {"member": "no added charge", "note": "It breaks Si177–H284. It forms C161–H284. In HSE06 and r²SCAN H284 ends on C161 alone, and not midway in a bond.", "HSE06": 0.39, "HISS": 0.36, "r²SCAN": 0.34, "RPBE": 0.41}, {"member": "+1", "note": "It breaks Si177–H284. It forms Si148–H284 and C163–H284.", "HSE06": 0.08, "HISS": 0.06, "r²SCAN": 0.11}], "agreement": {"margin": 0.05, "all methods": {"on_each_member's_sign": {"agree": 2, "disagree": 0, "too_close_to_tell": 1}, "on_each_pair's_order": {"agree": 2, "disagree": 0, "too_close_to_tell": 1}}, "HISS against HSE06": {"on_each_member's_sign": {"agree": 2, "disagree": 0, "too_close_to_tell": 1}, "on_each_pair's_order": {"agree": 2, "disagree": 0, "too_close_to_tell": 1}, "mean_difference": -0.0167, "mean_absolute_difference_as_percent_of_the_mean_size": 9.8, "mean_absolute_difference_in_changes_between_members_as_percent_of_their_mean_size": 8.6}, "r²SCAN against HSE06": {"on_each_member's_sign": {"agree": 2, "disagree": 0, "too_close_to_tell": 1}, "on_each_pair's_order": {"agree": 2, "disagree": 0, "too_close_to_tell": 1}, "mean_difference": -0.01, "mean_absolute_difference_as_percent_of_the_mean_size": 17.6, "mean_absolute_difference_in_changes_between_members_as_percent_of_their_mean_size": 22.9}}}, {"quantity": "the top's height over the separated reactants, with the site neutral, any molecule in the gas and any carrier at the band edge of 4H-SiC, in eV", "methods_and_checks": ["Plane-wave PAW DFT, with waves that fade out about a cutoff of 510 eV and end at 561, the one k-point (¼, ¼, ¼) and 0.01 eV of Gaussian smearing. A learned potential proposed each route, and r²SCAN and HSE06 each relaxed its ends and its elastic band, unless a member's note says otherwise. The other hybrids are single points on HSE06's path, and the other functionals on r²SCAN's. Each member has its own lowest route, so the partner atoms can differ, as well as what the series changes. A route has a start and an end. Each is this route's own local minimum, with the reactants or the products side by side, and their lowest form can lie well under it. Against 10 measured activation energies of H₂'s reaction with dangling bonds and of the H's loss, with zero-point terms, HSE06 was 0.35 eV off on average (16% of their size). That missed our marks, but beat predicting no change between like cases. The others' mean misses were: HISS 0.36 eV (17%), r²SCAN 0.39 eV (18%). At the Si and Ge of a channel, its barriers counted from H₂ in the gas were on average 0.33 eV too low (21%), and its energies to free an H atom 0.48 eV too high (18%). Some of the measured barriers count from H₂ dissolved in the oxide, which could move that first error by 0.1 eV (6%) either way. Those are all in Si, SiGe, SiC or SiO₂, and no other material's, passivant's or step's energy was checked."], "members": [{"member": "−1", "note": "It breaks C161–Si173 and Si177–H284. It forms C161–H284 and Si173–H284. In r²SCAN the path passes a well of at least 3.22 eV, which may come from a detour of the band, and only one of its tops was climbed.", "HSE06": 4.33, "HISS": 4.3, "r²SCAN": 4.37}, {"member": "no added charge", "note": "It breaks Si177–H284. It forms C161–H284. In HSE06 and r²SCAN H284 ends on C161 alone, and not midway in a bond.", "HSE06": 4.34, "HISS": 4.55, "r²SCAN": 4.34, "RPBE": 4.22}, {"member": "+1", "note": "It breaks Si177–H284. It forms Si148–H284 and C163–H284.", "HSE06": 2.42, "HISS": 2.24, "r²SCAN": 2.84}], "agreement": {"margin": 0.05, "all methods": {"on_each_member's_sign": {"agree": 3, "disagree": 0}, "on_each_pair's_order": {"agree": 2, "disagree": 0, "too_close_to_tell": 1}}, "HISS against HSE06": {"on_each_member's_sign": {"agree": 3, "disagree": 0}, "on_each_pair's_order": {"agree": 2, "disagree": 0, "too_close_to_tell": 1}, "mean_difference": 0.0, "mean_absolute_difference_as_percent_of_the_mean_size": 3.8, "mean_absolute_difference_in_changes_between_members_as_percent_of_their_mean_size": 20.3}, "r²SCAN against HSE06": {"on_each_member's_sign": {"agree": 3, "disagree": 0}, "on_each_pair's_order": {"agree": 2, "disagree": 0, "too_close_to_tell": 1}, "mean_difference": 0.153, "mean_absolute_difference_as_percent_of_the_mean_size": 4.1, "mean_absolute_difference_in_changes_between_members_as_percent_of_their_mean_size": 21.9}}}]}